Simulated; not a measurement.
{"formula": "InCl", "space_group": "Cmcm", "property": "dielectric response", "method": {"name": "r²SCAN perturbation theory for the field, and r²SCAN+rVV10 finite displacements for the vibrations, at 0 K", "program": "dft", "known_error": "In our tests against measurements, in r²SCAN, electronic permittivities of main-group and closed-shell compounds were typically 4% too high (65 crystals)."}, "notes": ["In our tests on crystals that have gaps under 1.5 eV and no Pb or Bi, the electronic permittivity was up to 40% off.", "The indices and the reflectance, at normal incidence, hold well below the gap and above the vibrations, and the polarisability is by Clausius and Mossotti's relation. A single permittivity is a mean over directions, and the single index and the reflectance follow from the mean electronic permittivity. The principal indices are listed lowest first, and the birefringence is their spread.", "Tensors have x along a and y in the plane of a and b, and a Born tensor is that of the atom at its site's listed position, with a row for each direction of the field.", "The listed frequencies are harmonic, at Γ and transverse, with each degenerate set given once. Stability away from Γ wasn't calculated.", "The remaining notes are on the crystal's structure and ground state.", "The gap of a halide in r²SCAN+rVV10 is typically 25 to 35% too narrow, by our tests."], "caution": "Some of these results are doubtful; see the notes after them.", "values": {"static_permittivity": null, "electronic_permittivity": 6.38, "ionic_permittivity": null, "refractive_index": 2.53, "principal_refractive_indices": [2.32, 2.58, 2.665], "birefringence": 0.346, "reflectance_below_the_gap": 0.187, "electronic_polarisability_Å3_per_formula_unit": 8.62, "static_permittivity_tensor": null, "electronic_permittivity_tensor": [[5.38, 0, 0], [0, 6.65, 0], [0, 0, 7.1]], "born_charges_e": [{"site": "In", "mean": 2.31, "tensor": [[1.99, 0, 0], [0, 2.53, 0], [0, 0, 2.4]]}, {"site": "Cl", "mean": -2.31, "tensor": [[-1.99, 0, 0], [0, -2.53, 0], [0, 0, -2.4]]}], "infrared_active_frequencies_cm-1": [36, 69, 105], "permittivity_that_each_adds": null, "other_optical_frequencies_cm-1": [24, 50, 93, 107, 108, 140], "highest_polar_longitudinal_frequency_cm-1": 205}, "structure": {"cell": {"a": 4.187, "b": 12.122, "c": 4.434}, "sites": [["In", "4c", 0, 0.1075, 0.25], ["Cl", "4c", 0, 0.3395, 0.25]], "relaxed_in": "r²SCAN+rVV10", "starting_structure": "a calculated one from the Materials Project"}, "ground_state": {"method": "r²SCAN+rVV10", "program": "dft", "energy_above_hull_meV_per_atom": 7, "magnetic_order": "none"}, "notes_on_the_results": {"notes": ["Light that passes straight through the layers has indices of 2.320 and 2.665, which differ by 0.346. The least direct gap is only 1.25 eV in r²SCAN+rVV10, whose gaps are usually too narrow, so the electronic permittivity and the figures that grow with it may be too large. In our tests r²SCAN's ε∞ was 7% above measurement in GaAs, but 29% in Cu₂O, whose band edge has d states.", "The static permittivity is too unsure to count as a result. It rests on a polar vibration so soft, at 36 cm⁻¹, that a small error in the forces would change it by more than a fifth. As calculated, the static permittivity would be 32.0 along a, 25.6 along b and 154 along c, with a mean of 70.6. The polar vibrations' mean frequency, weighted by what each adds and taken over inverse squares, is only roughly 40 cm⁻¹.", "The lowest optical vibration's kinetic energy is 100% In, and the highest one's 91% Cl.", "The structure's symmetry forbids piezoelectricity.", "The remaining notes are on the crystal's structure and ground state.", "The crystal's relaxation began in space group Cmc2_1 with 4 atoms in the primitive cell, and ended within 0.03 Å of the higher symmetry of space group Cmcm."]}, "run_times": {"this_property": ["r²SCAN+rVV10 finite-difference Γ-point phonons with their ground state, 2 runs (4 atoms): 14 s (200 k-points) and 24 s (768 k-points) on 16 vCPUs (AMD EPYC).", "r²SCAN DFPT permittivity and Born charges with their ground state (4 atoms, 200 k-points, further k-points of its own for the field's response): 25 s on 4 vCPUs (AMD EPYC).", "Together these used 12 vCPU-minutes."]}}